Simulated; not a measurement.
{"formula": "Ca5Co2Sc2O12", "space_group": "C2", "property": "refractive index and optical absorption", "method": {"name": "r²SCAN+U by independent particles, moved to HSE06's gap, without excitons, local fields, phonons or spin–orbit coupling", "program": "dft", "known_error": "We have no test on magnets, and in our tests on 54 other crystals with direct gaps over 1.2 eV, it missed the refractive index measured below the gap by 3% on average."}, "notes": ["In a magnet one shift for all transitions is crude, and those within an ion's own shell, which colour many such crystals, are missing.", "The onsets share the error of HSE06's gap. In our tests on 44 magnetic insulators of 3d metals, HSE06 missed the measured gap, mostly an edge of absorption, by 0.7 eV on average, and was usually too wide.", "The remaining notes are on the crystal's structure and ground state.", "In our tests on oxides, the gap in r²SCAN with a U missed measured ones by 0.5 eV on average, and was about as often too wide as too narrow.", "r²SCAN+U can choose the wrong magnetic order, or give one to a crystal that really has none."], "caution": "The crystal's structure or ground state is in some doubt; see the notes after the results.", "values": {"refractive_index_at_long_wavelengths": 2.12, "electronic_permittivity": 4.49, "refractive_index_at_589_nm": 2.23, "refractive_index_at_589_nm_by_polarisation": {"at 28° from c": 2.13, "along b": 2.2, "at 33° from a": 2.34}, "birefringence_at_long_wavelengths": 0.172, "birefringence_at_589_nm": 0.203, "abbe_number": 13, "onset_of_direct_absorption_at_1_per_μm_eV": 3.24, "onset_above_band_gap_eV": 0.12, "onset_of_direct_absorption_at_10_per_μm_eV": 3.58, "direct_absorption_at_589_nm_per_μm": 0, "efficiency_of_an_ideal_solar_cell_0.5_μm_thick_by_direct_absorption_percent": 2.6}, "structure": {"cell": {"a": 8.919, "b": 9.093, "c": 6.329, "beta": 94.89}, "sites": [["Ca", "2a", 0, 0, 0], ["Ca", "4c", 0.1826, 0.544, 0.6267], ["Ca", "4c", 0.1895, 0.6835, 0.1394], ["Co", "4c", 0.25, 0.3626, 0.2457], ["Sc", "2a", 0, 0.362, 0], ["Sc", "2b", 0, 0.874, 0.5], ["O", "4c", 0.0646, 0.7667, 0.7968], ["O", "4c", 0.0711, 0.4726, 0.2812], ["O", "4c", 0.1334, 0.0262, 0.6765], ["O", "4c", 0.1393, 0.197, 0.1443], ["O", "4c", 0.2144, 0.8009, 0.4672], ["O", "4c", 0.2251, 0.4279, 0.9559]], "relaxed_in": "r²SCAN+U (U = 2.3 eV on Co)", "starting_structure": "a calculated one from the Materials Project"}, "ground_state": {"method": "r²SCAN+U", "program": "dft", "energy_above_hull_meV_per_atom": 71, "magnetic_order": "antiferromagnetic", "kind_of_order_is_decided_in_this_method": false}, "notes_on_the_results": {"notes": ["Every transition is moved up by 1.24 eV, which makes the least direct gap 3.14 eV, as in HSE06. That is also its band gap, to within 0.02 eV.", "The transition across r²SCAN+U's least direct gap is forbidden or nearly so: its Kane energy 2|p|²/m is under 0.01 eV. The first transition at that point whose mean Kane energy is 1 eV or more lies 2.77 eV higher.", "The polarisations' onsets lie close together: their spread, from where one reaches 1 per μm to where all do, is 0.03 eV.", "Up to 10 eV, the mean ε₂, smoothed by 0.1 eV, has peaks of 4.4 at 4.0 eV, 3.7 at 4.9 eV and 4.2 at 7.3 eV.", "Sunlight (AM1.5G) offers 1.3 mA/cm² above the band gap of 3.12 eV, of which a film 500 nm thick on a mirror, with no reflection at its front, absorbs 1.0. With only the radiative loss of a perfect absorber with that gap, a film's efficiency would be 2.6%.", "The remaining notes are on the crystal's structure and ground state.", "The crystal's relaxation began in space group P2 with 42 atoms in the primitive cell, and ended within 0.03 Å of the higher symmetry of space group C2.", "The magnetic order is undecided, since the lowest states are too close to rank with confidence.", "The gap depends on the order: in r²SCAN+U and on the same k-points, another state, with a net moment of 1.0 μB per formula unit, has a gap that is 0.08 eV narrower."]}, "run_times": {"this_property": ["HSE06 single point with band energies (42 atoms, 16 k-points, bands at 6 k-points, spin-polarised): 3.7 min on 32 vCPUs (Intel Xeon).", "r²SCAN+U single point with independent-particle optics (42 atoms, 72 k-points, 383 bands, k·p interpolation between the k-points, spin-polarised): 11 min on 16 vCPUs (Intel Xeon).", "r²SCAN+U single point with independent-particle optics (42 atoms, 72 k-points, 1 k-point for the optics, 148 empty bands, spin-polarised): 5.8 min on 16 vCPUs (Intel Xeon).", "Together these used 6.6 vCPU-hours."]}}